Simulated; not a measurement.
{"formula": "KEuP4O12", "space_group": "P2_1/c", "property": "Mössbauer parameters", "of": {"nucleus": "151Eu"}, "method": {"name": "r²SCAN", "program": "dft", "known_error": "In our tests its isomer shifts missed 26 measured ones by 1.3 mm/s on average, of a range of 14."}, "notes": ["The parameters are for atoms at rest. Velocities are for the γ ray of 21.54 keV. The coupling is eQVzz, for the ground level's tabulated quadrupole moment Q of +903 mb (Stone, IAEA, INDC(NDS)-0833, 2021).", "The isomer shift is against EuF₃, from the density at the nucleus by a straight line that is fitted to the measured shifts of 26 sites. It spreads the shifts of Eu(II) about half as widely again as they are measured. For Eu(III) it has held only in oxides and a fluoride. Beside Cl and Br, r²SCAN left that ion partly divalent, and its shift 4 mm/s too low. We haven't compared this nucleus's calculated couplings with measured ones.", "Spin–orbit coupling is left out, which can move the gradients at and beside Eu. In our tests it moved some heavy elements' by next to nothing, and Bi's in Bi₂Se₃ by over half.", "The gradients are those of the magnetic state, whose order, uneven filling of the orbitals or slight distortion can give a site a gradient or an asymmetry that the structure's symmetry forbids.", "The line was fitted to shifts from −13.6 to +0.8 mm/s, so one outside that range may be further off.", "The remaining notes are on the crystal's structure and ground state.", "r²SCAN puts Eu's filled 4f levels too high, which narrows the gap of a compound of divalent Eu or closes it, and its volume can be 5% too small. It also binds trivalent Eu too weakly, by about 0.6 eV for each Eu atom beyond its usual error, in our test against measurement.", "Beside the open 4f shell of trivalent Ce, Eu or Yb, the gap in r²SCAN usually opens at the 4f levels, and was 4 to 8 times too narrow in our tests on five oxides.", "r²SCAN can choose the wrong magnetic order, or give one to a crystal that really has none."], "caution": "The crystal's structure or ground state is in some doubt; see the notes after the results.", "values": {"sites": {"Eu": {"isomer_shift_mm_per_s": 1.6, "quadrupole_coupling_mm_per_s": null}}}, "structure": {"cell": {"a": 10.441, "b": 9.019, "c": 12.782, "beta": 125.74}, "sites": [["K", "4e", 0.2551, 0.0712, 0.045], ["Eu", "4e", 0.3147, 0.7272, 0.8135], ["P", "4e", 0.0175, 0.0231, 0.2664], ["P", "4e", 0.1971, 0.6038, 0.0179], ["P", "4e", 0.3173, 0.1702, 0.3575], ["P", "4e", 0.3843, 0.0958, 0.739], ["O", "4e", 0.0349, 0.5468, 0.8901], ["O", "4e", 0.0596, 0.5878, 0.7044], ["O", "4e", 0.142, 0.5913, 0.3155], ["O", "4e", 0.1469, 0.1535, 0.3298], ["O", "4e", 0.1621, 0.7059, 0.0897], ["O", "4e", 0.2609, 0.0525, 0.5915], ["O", "4e", 0.2728, 0.2083, 0.7491], ["O", "4e", 0.3022, 0.6548, 0.9824], ["O", "4e", 0.3612, 0.0318, 0.3218], ["O", "4e", 0.4214, 0.2381, 0.4875], ["O", "4e", 0.4242, 0.5357, 0.3236], ["O", "4e", 0.4832, 0.6809, 0.7445]], "relaxed_in": "r²SCAN", "starting_structure": "a measured one from the Crystallography Open Database"}, "ground_state": {"method": "r²SCAN", "program": "dft", "energy_above_hull_meV_per_atom": 0, "magnetic_order": "ferromagnetic", "kind_of_order_is_decided_in_this_method": false}, "notes_on_the_results": {"notes": ["At Eu the calculation gives a quadrupole coupling eQVzz of +11.67 mm/s, from Vzz = +9.28 at 67° to its shortest bond (to O) and η = 0.93, with Vzz in 10²¹ V/m².", "No quadrupole coupling is given as a value, since the f shell isn't half full, and this calculation can't be relied on for which of its orbitals are filled.", "No hyperfine field is given, since in our tests at Eu and Gd its contact part was 3 to 8 times the whole measured field.", "The remaining notes are on the crystal's structure and ground state.", "Its Eu has a moment of about 6 μB, which marks it as trivalent, or nearly so. The real trivalent ion has no moment in its ground state, since its orbital moment, which is left out here, cancels its spin. r²SCAN also puts its one empty majority-spin 4f level at or just above the Fermi level, which closes any real gap or makes it far too narrow.", "The magnetic order is undecided, since the lowest states are too close to rank with confidence."]}, "run_times": {"this_property": ["r²SCAN single point with electric field gradients (72 atoms, 48 k-points, spin-polarised): 6.8 min on 16 vCPUs (AMD EPYC)."]}}